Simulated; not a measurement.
{"property": "binding energies and charge levels of a defect pair", "host": "α-quartz SiO₂", "formula": "SiO2", "space_group": "P3_221", "defect": "B on a site of Si next to N on a site of O", "symbol": "B_Si–N_O", "method": "The defects' values and the gaps are calculated by DFT, and not measured. The main ones are the hybrid HSE06's, with PBE0's and r²SCAN's beside them where those were obtained. The program is the DFT code, a plane-wave PAW code, at 420 eV, with one mean-value k-point in each supercell. In every functional the cell is held at r²SCAN's lattice, and the host's sites and the distances between them are r²SCAN's. At each charge r²SCAN relaxed many starts in the small cell (sites, bonds made or broken, spins and random moves), and the best of those in the main cell. HSE06 then relaxed the best few at the charges that might be stable, with further starts where a carrier might settle on one atom. PBE0, whose gap is wider, relaxed HSE06's lowest states again. Charged cells have Kumagai and Oba's correction (Phys. Rev. B 89, 195205), by our own code, with the static permittivity. Band edges are the perfect crystal's in the same functional, a hybrid's from a coarse mesh plus r²SCAN's change to a fine one, and they aren't shifted to the measured gap. As a check of the size, r²SCAN's lowest structures were relaxed again in the large cell. There is no spin–orbit coupling, dispersion term or vibrational energy. Each run's spin is collinear and fixed. Open shells with no net spin were tried only on dangling bonds in a covalent crystal, or where some moments had turned over by themselves. Holes on separate anions were mostly tried only with parallel spins, so their net spin is undecided.", "known_error": "Against 60 measured levels of pairs, most of them in Si and none a deep one in an oxide, this method's HSE06 missed by 0.09 eV on average and by at most 0.42, so close levels or spins may be in the wrong order, and 14 of the 60 came out metastable or at or beyond a band's edge. Against 18 measured binding energies HSE06 missed by 0.21 eV on average and by at most 0.74, nearly always binding too strongly. Other functionals' values weren't checked against measurements. Levels in wide-gap oxides and nitrides are probably less sure, since they move with the share of exact exchange. The large cell moved about 95% of r²SCAN's levels and bindings by 0.09 eV or less, though it tends to move a layered host's further. Searching 61 defects again, with three times the random moves, found a lower state in HSE06 for 5 of them, by 0.2 to 0.5 eV, and at 7 of 183 stable charges.", "definitions": "The two parts are nearest neighbours of their kinds of site, except where an atom has left its site and joins them, and an interstitial lies beside its partner or on an atom beside it. A binding energy is the separate parts' energy less the pair's, so it's positive where they attract. At a fixed charge the parts share it in the cheapest way that their counted states allow, which may leave a hole (h⁺) or an electron (e⁻) to the crystal. At a given Fermi level each has its own stable charge, and electrons come and go at that level. A neutral defect is the lowest of its neutral state and its charged ones with their carriers given to the crystal, at the band's edge or self-trapped. Each charge has the lowest sites, shape and spin that were found for it, so a level may join states on unlike sites. Levels are thermodynamic. Stable charges, structures and unlabelled values are HSE06's. A level at or just beyond an edge is of a localised state, and may lie inside the real gap, above all where HSE06's is too narrow. Another functional's values are for the same charges, from its own valence band, and may lie outside its own gap. They're left out where no such state was obtained in it, or its lowest isn't counted. A state isn't counted if a carrier has over 30% of its weight spread on the far half of the atoms, so shallow, hydrogen-like levels are missing, and such a donor or acceptor shows as charged across the gap. Nor is one in which the host breaks down at an extreme charge, by joining its anions with more holes than the parts bring or by further atoms leaving their sites, though most that have a milder charge's shape do count, as do most pairs with v_O at +2. Such states weren't searched in full. A state's energy is its cell's less the perfect cell's, with its electrons exchanged at the valence band's top and no reservoir for its atoms. Its nearest atoms are in Å from its middle. An atom's moment is the spin in its share of the cell, which can be a neighbour's dangling bond's. A small v is a vacancy.", "notes_with_values_in_HSE06_unless_they_name_another_method": ["Some of these results are doubtful; see the notes after them."], "band_gap_eV": {"HSE06": 7.78, "PBE0": 8.55, "r2SCAN": 6.6}, "binding_energies": {"at_fixed_charge": [{"reaction": "B_Si(+1) + N_O(+1) + h⁺ → B_Si–N_O(+3)", "doubt": "Undecided, since in HSE06 it would move by +0.3 eV with the rearranged states that aren't counted.", "binding_eV": {"HSE06": 2.9}}, {"reaction": "B_Si(+1) + N_O(+1) → B_Si–N_O(+2)", "doubt": "Undecided, since in HSE06 it would move by +1.0 eV with the rearranged states that aren't counted.", "binding_eV": {"HSE06": 2.75, "PBE0": 2.77, "r2SCAN": 1.91, "r2SCAN_in_the_large_cell": 1.84}}, {"reaction": "B_Si(0) + N_O(+1) → B_Si–N_O(+1)", "binding_eV": {"HSE06": 2.85, "PBE0": 2.84, "r2SCAN": 2.51, "r2SCAN_in_the_large_cell": 2.55}}, {"reaction": "B_Si(0) + N_O(0) → B_Si–N_O(0)", "binding_eV": {"HSE06": 1.73, "PBE0": 1.73, "r2SCAN": 1.37, "r2SCAN_in_the_large_cell": 1.39}}, {"reaction": "B_Si(-1) + N_O(0) → B_Si–N_O(-1)", "binding_eV": {"HSE06": 0.23, "PBE0": 0.23, "r2SCAN": 0.22, "r2SCAN_in_the_large_cell": 0.22}}, {"reaction": "B_Si(-1) + N_O(-1) → B_Si–N_O(-2)", "binding_eV": {"HSE06": -1.77, "PBE0": -1.77, "r2SCAN": -1.76, "r2SCAN_in_the_large_cell": -1.77}}], "by_fermi_level_in_HSE06": [{"fermi_level": "the valence band's top", "reaction": "B_Si(+1) + N_O(+1) → B_Si–N_O(+3) + e⁻", "doubt": "Undecided, since in HSE06 it would move by +0.3 eV with the rearranged states that aren't counted.", "binding_eV": {"HSE06": 2.9}}, {"fermi_level": "mid-gap", "reaction": "B_Si(-1) + N_O(-1) → B_Si–N_O(-1) + e⁻", "binding_eV": {"HSE06": 0.08}}, {"fermi_level": "the conduction band's bottom", "reaction": "B_Si(-1) + N_O(-1) → B_Si–N_O(-2)", "binding_eV": {"HSE06": -1.77}}], "between_neutral_defects_in_HSE06": {"binding_eV": {"HSE06": 1.73}, "with_their_carriers_in_the_crystal": []}}, "stable_charges_in_HSE06": [3, 2, 1, 0, -1, -2], "charge_transition_levels": [{"transition": "(+3/+2)", "above_valence_band_eV": {"HSE06": 0.14, "PBE0": 0.54, "r2SCAN": -0.69}, "below_conduction_band_in_HSE06_eV": 7.64}, {"transition": "(+2/+1)", "above_valence_band_eV": {"HSE06": 0.17, "PBE0": 0.56, "r2SCAN": -0.73, "r2SCAN_in_the_large_cell": -0.82}, "below_conduction_band_in_HSE06_eV": 7.62}, {"transition": "(+1/0)", "above_valence_band_eV": {"HSE06": 2.44, "PBE0": 2.83, "r2SCAN": 1.66, "r2SCAN_in_the_large_cell": 1.68}, "below_conduction_band_in_HSE06_eV": 5.35}, {"transition": "(0/-1)", "above_valence_band_eV": {"HSE06": 3.4, "PBE0": 3.79, "r2SCAN": 2.32, "r2SCAN_in_the_large_cell": 2.35}, "below_conduction_band_in_HSE06_eV": 4.38}, {"transition": "(-1/-2)", "above_valence_band_eV": {"HSE06": 5.74, "PBE0": 6.14, "r2SCAN": 4.88, "r2SCAN_in_the_large_cell": 4.89}, "below_conduction_band_in_HSE06_eV": 2.05}], "parts_alone": {"B_Si": {"stable_charges_in_HSE06": [1, 0, -1], "charge_transition_levels": [{"transition": "(+1/0)", "above_valence_band_eV": {"HSE06": 0.26, "PBE0": 0.63, "r2SCAN": -0.12, "r2SCAN_in_the_large_cell": -0.11}, "below_conduction_band_in_HSE06_eV": 7.52}, {"transition": "(0/-1)", "above_valence_band_eV": {"HSE06": 1.89, "PBE0": 2.29, "r2SCAN": 1.17, "r2SCAN_in_the_large_cell": 1.18}, "below_conduction_band_in_HSE06_eV": 5.89}]}, "N_O": {"stable_charges_in_HSE06": [1, 0, -1], "charge_transition_levels": [{"transition": "(+1/0)", "above_valence_band_eV": {"HSE06": 1.32, "PBE0": 1.71, "r2SCAN": 0.52, "r2SCAN_in_the_large_cell": 0.52}, "below_conduction_band_in_HSE06_eV": 6.47}, {"transition": "(0/-1)", "above_valence_band_eV": {"HSE06": 3.74, "PBE0": 4.14, "r2SCAN": 2.9, "r2SCAN_in_the_large_cell": 2.91}, "below_conduction_band_in_HSE06_eV": 4.04}]}}, "states": [{"method": "HSE06", "charge": 3, "stable_for_fermi_levels_eV": [0.0, 0.14], "net_spin_μB": 1, "structure": "One O lies between the sites, with 1 N at 1.12 Å, 8 O at 2.77 to 3.34 Å, 2 Si at 2.89 to 3.03 Å and 1 B at 3.01 Å. One B lies between the sites, with 3 O at 1.33 to 1.49 Å. One N lies on a 2-fold site of O, with 1 O at 1.12 Å and 1 Si at 2.06 Å. A 4-fold site of Si is empty, 1.36 Å from the O, 1.95 Å from the B and 1.65 Å from the N. A 2-fold site of O is empty, 1.77 Å from the O, 3.47 Å from the B and 2.69 Å from the N. The two empty sites are 1.62 Å apart. Its largest moments, in μB, are 0.50 on N and 0.38 on O.", "energy_eV": {"HSE06": 666.774}, "of_which_Kumagai_Oba_correction_eV": 2.846, "nearest_atoms": ["O -0.67 0.66 0.37", "B 1.82 -0.39 -0.94", "N -0.43 0.99 -0.68", "O 2.08 -0.04 0.31", "O 0.86 -1.27 -1.31", "O 2.62 0.20 -2.04", "Si -1.69 1.82 -2.08", "Si -2.90 -0.51 2.07"]}, {"method": "HSE06", "charge": 2, "stable_for_fermi_levels_eV": [0.14, 0.17], "net_spin_μB": 0, "structure": "One O lies between the sites, with 1 N at 1.19 Å, 2 Si at 2.54 to 2.64 Å, 7 O at 2.62 to 3.18 Å and 1 B at 3.06 Å. One B lies 0.60 Å from a 4-fold site of Si, with 3 O at 1.35 to 1.37 Å. One N lies on a 2-fold site of O, with 1 O at 1.19 Å and 2 Si at 1.88 to 1.91 Å. One Si lies between the sites, with 3 O at 1.56 to 1.72 Å and 1 N at 1.88 Å. A 4-fold site of Si is empty, 1.53 Å from the O, 3.61 Å from the B and 1.59 Å from the N. A 2-fold site of O is empty, 1.95 Å from the O, 2.20 Å from the B and 2.73 Å from the N. The two empty sites are 1.62 Å apart.", "energy_eV": {"HSE06": 666.915}, "of_which_Kumagai_Oba_correction_eV": 1.354, "nearest_atoms": ["O -0.12 0.88 0.05", "B -2.31 -0.45 1.73", "N 0.27 0.94 -1.08", "Si 1.82 -0.10 -1.26", "O -1.70 0.46 2.52", "O -2.43 -1.75 2.13", "O -2.79 -0.07 0.50", "O 2.45 -0.05 0.17", "O 1.08 -1.42 -1.73", "O 2.97 0.33 -2.47", "Si -0.95 1.72 -2.32"], "next_state_found": {"method": "HSE06", "higher_by_eV": {"HSE06": 0.28}, "net_spin_μB": 2, "structure": "One B lies between the sites, with 3 O at 1.33 to 1.49 Å. One N lies 0.69 Å from a 2-fold site of O, with 1 O at 1.24 Å and 1 Si at 1.92 Å. A 4-fold site of Si is empty, 1.93 Å from the B and 1.45 Å from the N. Those two atoms are 2.94 Å apart. Its largest moments, in μB, are 1.33 on N and 0.49 on O."}}, {"method": "HSE06", "charge": 1, "stable_for_fermi_levels_eV": [0.17, 2.44], "net_spin_μB": 1, "structure": "One N lies between the sites, with 1 O at 1.32 Å, 1 B at 1.54 Å and 1 Si at 1.89 Å. One B lies 0.54 Å from a 4-fold site of Si, with 2 O at 1.33 Å and 1 N at 1.54 Å. A 2-fold site of O is empty, 1.18 Å from the N and 1.87 Å from the B. Those two atoms are 1.54 Å apart. Its largest moments, in μB, are 0.66 on N and 0.27 on O.", "energy_eV": {"HSE06": 667.081}, "of_which_Kumagai_Oba_correction_eV": 0.322, "nearest_atoms": ["N -0.24 0.17 -0.60", "B -0.61 -0.01 0.88", "O -1.29 0.57 -1.29", "O -1.13 -1.20 1.15", "O -0.48 1.05 1.67", "Si 1.44 0.34 -1.45", "O 2.53 0.42 -0.30", "O 5.17 -0.02 -0.72"], "next_state_found": {"method": "HSE06", "higher_by_eV": {"HSE06": 0.15}, "net_spin_μB": 1, "structure": "One B lies 0.55 Å from a 4-fold site of Si, with 2 O at 1.32 to 1.33 Å and 1 N at 1.53 Å. One N lies between the sites, with 1 O at 1.32 Å, 1 B at 1.53 Å and 1 Si at 1.89 Å. Those two atoms are 1.53 Å apart. Its largest moments, in μB, are 0.69 on N and 0.22 on O."}}, {"method": "HSE06", "charge": 0, "stable_for_fermi_levels_eV": [2.44, 3.4], "net_spin_μB": 2, "structure": "One B lies on a 4-fold site of Si, with 3 O at 1.42 to 1.43 Å and 1 N at 1.64 Å. One N lies on a 2-fold site of O, with 1 B at 1.64 Å and 1 Si at 1.79 Å. Those two atoms are 1.64 Å apart. Its largest moments, in μB, are 1.74 on N and 0.10 on O.", "energy_eV": {"HSE06": 669.516}, "of_which_Kumagai_Oba_correction_eV": 0, "nearest_atoms": ["B 0.57 0.21 -0.55", "N -0.57 -0.21 0.55", "O 1.78 0.39 0.17", "O 0.53 -0.81 -1.53", "O 0.00 1.45 -0.99", "Si -2.12 -0.02 1.42"], "next_state_found": {"method": "HSE06", "higher_by_eV": {"HSE06": 0.05}, "net_spin_μB": 0, "structure": "One N lies between the sites, with 1 O at 1.46 Å, 1 B at 1.47 Å and 1 Si at 1.74 Å. One B lies 0.47 Å from a 4-fold site of Si, with 2 O at 1.35 to 1.36 Å and 1 N at 1.47 Å. A 2-fold site of O is empty, 1.15 Å from the N and 1.78 Å from the B. Those two atoms are 1.47 Å apart."}}, {"method": "HSE06", "charge": -1, "stable_for_fermi_levels_eV": [3.4, 5.74], "net_spin_μB": 1, "structure": "One B lies on a 4-fold site of Si, with 3 O at 1.47 Å and 1 N at 1.53 Å. One N lies on a 2-fold site of O, with 1 B at 1.53 Å and 1 Si at 1.69 Å. Those two atoms are 1.53 Å apart. Its largest moments, in μB, are 0.87 on N.", "energy_eV": {"HSE06": 672.917}, "of_which_Kumagai_Oba_correction_eV": 0.41, "nearest_atoms": ["B 0.43 0.27 -0.57", "N -0.43 -0.27 0.57", "O 1.79 0.50 -0.05", "O -0.05 1.54 -1.12", "O 0.42 -0.74 -1.64", "Si -1.98 0.01 1.18"], "next_state_found": {"method": "HSE06", "higher_by_eV": {"HSE06": 0.02}, "net_spin_μB": 1, "structure": "One N lies on a 2-fold site of O, with 1 B at 1.52 Å and 1 Si at 1.69 Å. One B lies on a 4-fold site of Si, with 3 O at 1.47 to 1.48 Å and 1 N at 1.52 Å. Those two atoms are 1.52 Å apart. Its largest moments, in μB, are 0.87 on N."}}, {"method": "HSE06", "charge": -2, "stable_for_fermi_levels_eV": [5.74, 7.78], "net_spin_μB": 0, "structure": "One Si lies between the sites, with 3 O at 1.62 Å and 1 N at 1.73 Å. One N lies 0.39 Å from a 2-fold site of O, with 1 B at 1.60 Å and 2 Si at 1.69 to 1.73 Å. One B lies on a 4-fold site of Si, with 3 O at 1.46 to 1.48 Å and 1 N at 1.60 Å. A 4-fold site of Si is empty, 1.52 Å from the Si, 3.25 Å from the N and 4.27 Å from the B.", "energy_eV": {"HSE06": 678.654}, "of_which_Kumagai_Oba_correction_eV": 1.485, "nearest_atoms": ["Si 0.01 0.44 -0.66", "N -0.82 -0.49 0.54", "B -0.07 -1.08 1.82", "O -0.76 -2.27 2.33", "O 1.30 -1.49 1.46", "O -0.05 -0.07 2.89", "O 1.60 0.30 -0.38", "O -0.42 -0.11 -2.12", "O -0.35 2.02 -0.67", "Si -2.42 -0.86 0.12", "O 1.75 1.56 -3.09"], "next_state_found": {"method": "HSE06", "higher_by_eV": {"HSE06": 0.12}, "net_spin_μB": 0, "structure": "One B lies on a 4-fold site of Si, with 1 N at 1.44 Å and 3 O at 1.52 to 1.53 Å. One N lies on a 2-fold site of O, with 1 B at 1.44 Å and 1 Si at 1.59 Å. Those two atoms are 1.44 Å apart."}}], "search": {"charges_tried": [-4, -3, -2, -1, 0, 1, 2, 3, 4], "r2SCAN_relaxations_in_the_small_cell": 511, "r2SCAN_relaxations_in_the_main_cell": 66, "HSE06_relaxations": 35}, "host_crystal": {"lattice": "relaxed in r²SCAN", "primitive_cell_Å": ["4.9208 0.0000 0.0000", "-2.4604 4.2615 0.0000", "0.0000 0.0000 5.4165"], "atoms_Å": ["Si 2.3079 0.0000 3.6110", "Si -1.1539 1.9987 1.8055", "Si 1.3064 2.2628 0.0000", "O -1.0889 3.1153 2.9720", "O 0.3069 1.7608 1.1665", "O 0.7820 3.6469 4.7775", "O 3.2424 0.6146 2.4444", "O 1.3715 1.1462 4.2499", "O 2.7673 2.5007 0.6389"], "static_permittivity_in_r2SCAN_xx_yy_zz": [4.4, 4.4, 4.6], "supercells": {"small": {"atoms": 72, "nearest_image_Å": 10.1}, "main": {"atoms": 144, "nearest_image_Å": 13, "matrix": [[-2, 1, 0], [-2, -3, 0], [2, 1, 2]], "k_point": [0.23, -0.23, -0.25]}, "large": {"atoms": 288, "nearest_image_Å": 16.9}}}, "notes_on_the_results": {"notes_with_values_in_HSE06_unless_they_name_another_method": ["B_Si–N_O(+3) has a charge correction of 2.8 eV, so its energy is less sure.", "B_Si–N_O(+3) fits a point charge poorly, so its correction may be off by 0.2 eV, by a rough estimate.", "B_Si–N_O(+2) has rearranged so that its parts' sites are 3.53 Å apart, against 1.61 Å for the nearest such sites, so its binding and levels aren't those of a plain pair on nearest sites. One on neighbouring sites was 0.02 eV higher.", "B_Si–N_O(+2) has more of the host's atoms off their sites than at -2, so its further carriers may be held by the rearranged host as much as by the defect.", "B_Si–N_O(0) has another spin within 0.1 eV, so its spin is undecided.", "B_Si–N_O(+2) has a state in which atoms of the host have joined or left their sites, which isn't counted, whether the host or a guest holds the further holes. It would lie under the less positive charges for a Fermi level below 1.15 eV. The state that is given lies 0.98 eV above it.", "B_Si–N_O(+3) has a state in which atoms of the host have joined or left their sites, which isn't counted, whether the host or a guest holds the further holes. It would lie under the less positive charges for a Fermi level below 0.69 eV. The state that is given lies 1.08 eV above it.", "B_Si–N_O(+4) has a state in which atoms of the host have joined or left their sites, which isn't counted, whether the host or a guest holds the further holes. It would lie under the less positive charges for a Fermi level below 0.32 eV.", "B_Si(+2) has a state in which atoms of the host have joined or left their sites to take the further holes, which isn't counted. It would lie under the less positive charges for a Fermi level below 0.50 eV."]}, "run_times": ["search of many r²SCAN relaxations, four at a time, in the small cell, 11 runs (72 atoms): 634 to 1,590 s each on 16 vCPUs (AMD EPYC).", "r²SCAN relaxation, in the main cell, 67 runs: 29 to 373 s each on 8 vCPUs (AMD EPYC, Intel Xeon).", "HSE06 band edges, in the primitive cell (9 atoms): 14 s on 32 vCPUs (AMD EPYC).", "r²SCAN band edges, in the primitive cell, 2 runs (9 atoms): 5 to 16 s each on 32 vCPUs (AMD EPYC).", "HSE06 relaxation, in the main cell, 36 runs: 5 to 20 s each on one H100.", "r²SCAN relaxation, in the large cell: 27 s on 32 vCPUs (AMD EPYC).", "r²SCAN relaxation, in the large cell, 6 runs: 5 to 14 s each on one H100.", "PBE0 relaxation, in the main cell, 7 runs: 5 to 9 s each on one H100.", "PBE0 band edges, in the primitive cell (9 atoms): 12 s on 32 vCPUs (AMD EPYC)."]}